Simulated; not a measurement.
{"defect": "interstitial F", "stack": "monoclinic ZrO₂(010) between TiN(001) electrodes with 5.5 more O per nm²", "series": ["Interstitial F, in a stack of monoclinic ZrO₂(010) between TiN(001) electrodes with 5.5 more O per nm², by its depth", "Interstitial F inside the electrode, for monoclinic ZrO₂ between electrodes, by the electrode"], "model": "The clean cell has 300 atoms and an area of 108 Å², with sides of 10.7 and 10.8 Å. It repeats the electrode and the oxide with no vacuum, so it's a shorted capacitor with two interfaces, whose outer planes of metal are 22.0 Å apart. The electrode is 5 atomic planes of rock-salt TiN(001). It's strained by +3.3% and −2.3% in the plane, to fit the oxide, which has r²SCAN's lattice. The oxide has 6 O atoms beyond its formula for each interface. From interface 1 to 2, its planes of 8 cations have 14, 16, 16, 16, 16, 16, 16 and 14 O atoms before, between and after them. The learned potential PET-MAD annealed its faces from 2200 K, with springs that kept the electrode whole and the layers from mixing. r²SCAN took the lowest of 3 such stacks, tried 14 local disturbances on it (none of the last round lowered it by over 0.06 eV), and relaxed its atoms and period. It is one model, and a real interface has many structures.", "method": "Plane-wave PAW DFT, with waves that fade out about a cutoff of 510 eV and end at 561, a shifted 2×2×1 k-mesh and 0.2 eV of Gaussian smearing, extrapolated to none. The meta-GGA r²SCAN relaxed all the atoms. The screened hybrid HSE06, the meta-GGA LAK and the GGA PBEsol are single points on its structures. Each functional's last run had a search for lower electronic states, and a free spin unless a note says otherwise. A hybrid gives the oxide the widest gap of these, and is the least suited to the metal. The learned potential PET-MAD tried it in 14 voids of this region, and relaxed 26 more starts around the best. r²SCAN relaxed 5 of the resulting forms. Before r²SCAN's lowest form was chosen, another learned potential relaxed 64 distortions of the best so far, which gave no new form to try. The lattice is the clean stack's. Every formation energy includes r²SCAN's step to a 4×4×1 mesh, which is +0.28 eV. The oxide's band edges are its bulk's in the same functional, lined up by the potential at its inner atoms. The cell is neutral, so any charge on the defect comes from the electrodes, whose Fermi level sets it. Every value is for this cell's 9.2 × 10¹³ defects per cm², with no correction to a lone defect. Inside the oxide that density favours smaller charges, lowers a positive defect's levels and raises a negative one's. No value has vibrations or temperature.", "known_errors": "Against 10 measured barriers for electrons, in stacks with stoichiometric interfaces, HSE06 was 1.34 eV off on average (42% of their size), mostly too low. That failed our check, as it did no better between like cases than predicting no change. Against 8 measured barriers for electrons, in stacks with oxidised interfaces, HSE06 was 0.80 eV off on average (25% of their size), mostly too low. That failed our check, as it did no better between like cases than predicting no change. A defect's shift of the barrier had the measured sign in 9 of 9 cases in HSE06, as a median over sites, though 7 of those medians were under 0.1 eV. No formation energy or size of a shift was checked. Where this model's barriers differ from a real gate's, a defect inside the oxide can take another charge there, and its energy differs by about its charge times that. In r²SCAN, doubling the cell's area (at one k-point) lowered the formation energies of charged defects inside the oxide by 0.07 to 0.21 eV in HfO₂ (four cases, averaging 3.5% of their mean size) and by 0.4 to 0.5 eV in SiO₂ (three, 23%). It moved two in amorphous Al₂O₃ by −0.1 and +0.7 eV, the second of which had rebuilt the small cell's glass, and two at an interface by up to 0.06 eV. A harder search, from other random starts, agreed within 0.02 eV in 22 of 23 sampled cases, and lowered one O vacancy in a glass by 1.4 eV (23%). Both used only PET-MAD. Further starts from another learned potential lowered 5 of 50 cases by over 0.1 eV, by a median of 0.4 eV (19%) and up to 4.8, and the method says whether this case had those. No search annealed, so a lower form can still be missed, above all in a glass.", "notes": ["The barrier's shift is this form's, and not the defect's in general. In r²SCAN another form is 0.08 eV higher, and at this cell's density shifts it by −0.10 eV instead of +0.00."], "conventions": "A formation energy exchanges atoms with F₂ molecules. Edges and peaks count from the Fermi level, and the near atoms' places from the defect, with z rising through the oxide from interface 1 to 2. The barrier runs from the Fermi level to the oxide's conduction edge. The bands' shift fades towards a far electrode because the two are shorted. The barrier's shift follows that of the bands back to the nearer interface, and a positive one raises the electrode's effective work function.", "formation_energy_eV": {"HSE06": -0.47, "LAK": 0.0, "r²SCAN": -0.32, "PBEsol": -0.59}, "electron_barrier_of_the_clean_interface_eV": {"HSE06": 1.68, "LAK": 1.42, "r²SCAN": 1.39, "PBEsol": 1.18}, "shift_of_that_barrier_eV": {"HSE06": 0.01, "LAK": 0.0, "r²SCAN": 0.0, "PBEsol": -0.01}, "agreement_of_the_functionals": {"formation_energy": "within 0.05 eV of zero in some, with a spread of 0.59 eV, or 171% of its mean size", "shift_of_the_barrier": "within 0.02 eV of zero in all, with a spread of 0.02 eV"}, "relaxed_structure": {"r²SCAN": {"bonds_angstrom": {"F301": {"Ti70": 2.12, "Ti95": 2.17, "Ti87": 2.23, "Ti92": 2.45, "Ti91": 2.54}}, "new_bonds_between_host_atoms_angstrom": {"N88–N106": 1.34, "N88–Ti111": 2.03, "Ti118–O124": 2.04}, "broken_bonds_angstrom": {"Ti70–N88": 4.27, "Ti87–N88": 3.37, "N88–Ti92": 2.97, "N88–Ti95": 4.02, "N106–Ti118": 3.02, "N107–Ti118": 3.01, "Ti119–O123": 2.72, "Ti119–O291": 2.91}, "largest_move_of_a_host_atom_angstrom": {"within 5 Å": 2.1, "beyond": 0.21}, "near_atoms_angstrom": {"F301": [0.0, 0.0, 0.0], "Ti70": [-0.02, 0.21, -2.11], "Ti95": [-0.31, -2.14, 0.21], "Ti87": [2.2, -0.29, 0.21], "Ti92": [-2.34, 0.71, 0.22], "N88": [-0.07, 1.47, 1.98], "Ti91": [0.3, 2.51, 0.23], "N68": [-0.35, -1.91, -1.95], "N54": [2.02, -0.21, -1.93], "N89": [-2.39, -1.45, 0.25], "N59": [-2.1, 0.63, -1.89], "N82": [1.73, -2.37, 0.17], "N116": [-0.29, -1.95, 2.18], "N75": [2.29, 1.89, 0.25], "N58": [0.28, 2.32, -1.88], "N102": [2.16, -0.44, 2.14], "Ti118": [0.35, -0.24, 3.08]}}}, "other_minima_without_the_electronic_search": {"r²SCAN": [{"eV_higher": 0.08, "bonded_to": "five Ti"}, {"eV_higher": 1.25, "bonded_to": "three Ti"}, {"eV_higher": 1.44, "bonded_to": "three Ti"}, {"eV_higher": 1.72, "bonded_to": "four Ti"}]}, "electrons": {"HSE06": {"oxide_edges_nearest_the_defect_in_the_clean_stack_eV": {"valence": -3.53, "conduction": 1.68}, "bader_charges": {"F301": -0.88, "Ti70": 1.83, "Ti95": 1.95, "Ti87": 1.99, "Ti92": 1.92, "Ti91": 1.94}, "their_changes_from_the_clean_stack": {"Ti70": -0.01, "Ti95": -0.03, "Ti87": 0.01, "Ti92": -0.06, "Ti91": -0.03}, "spin_on_the_near_atoms_muB": 0.0, "shift_of_the_oxide's_bands_eV_by_distance_from_that_interface": {"4 Å": 0.01, "8 Å": 0.02, "11 Å": 0.03, "14 Å": 0.04, "18 Å": 0.05}}, "LAK": {"oxide_edges_nearest_the_defect_in_the_clean_stack_eV": {"valence": -2.86, "conduction": 1.42}, "bader_charges": {"F301": -0.87, "Ti70": 1.86, "Ti95": 1.97, "Ti87": 2.0, "Ti92": 1.93, "Ti91": 1.95}, "their_changes_from_the_clean_stack": {"Ti70": -0.01, "Ti95": -0.03, "Ti87": 0.0, "Ti92": -0.06, "Ti91": -0.04}, "spin_on_the_near_atoms_muB": 0.0, "shift_of_the_oxide's_bands_eV_by_distance_from_that_interface": {"4 Å": 0.0, "8 Å": 0.01, "11 Å": 0.02, "14 Å": 0.03, "18 Å": 0.04}}, "r²SCAN": {"oxide_edges_nearest_the_defect_in_the_clean_stack_eV": {"valence": -2.76, "conduction": 1.39}, "bader_charges": {"F301": -0.86, "Ti70": 1.8, "Ti95": 1.9, "Ti87": 1.94, "Ti92": 1.87, "Ti91": 1.88}, "their_changes_from_the_clean_stack": {"Ti70": 0.0, "Ti95": -0.03, "Ti87": 0.01, "Ti92": -0.05, "Ti91": -0.04}, "spin_on_the_near_atoms_muB": 0.0, "shift_of_the_oxide's_bands_eV_by_distance_from_that_interface": {"4 Å": 0.0, "8 Å": 0.01, "11 Å": 0.02, "14 Å": 0.03, "18 Å": 0.04}}, "PBEsol": {"oxide_edges_nearest_the_defect_in_the_clean_stack_eV": {"valence": -2.41, "conduction": 1.18}, "bader_charges": {"F301": -0.84, "Ti70": 1.7, "Ti95": 1.8, "Ti87": 1.83, "Ti92": 1.77, "Ti91": 1.78}, "their_changes_from_the_clean_stack": {"Ti70": 0.0, "Ti95": -0.02, "Ti87": 0.01, "Ti92": -0.05, "Ti91": -0.03}, "spin_on_the_near_atoms_muB": 0.0, "shift_of_the_oxide's_bands_eV_by_distance_from_that_interface": {"4 Å": 0.0, "8 Å": 0.01, "11 Å": 0.02, "14 Å": 0.03, "18 Å": 0.04}}}, "run_times": ["survey of an interstitial's places with the learned potential PET-MAD (301 atoms): 149 s on 16 vCPUs (AMD EPYC).", "search of the defect's forms with the learned potential PET-MAD (301 atoms): 325 s on 16 vCPUs (Intel Xeon).", "relaxation with r²SCAN, 6 runs (300 to 301 atoms): 106 to 1,278 s each on 16 vCPUs (AMD EPYC, AMD EPYC 9755, Intel Xeon 6975P-C).", "single point with r²SCAN, 4 runs (300 to 301 atoms): 220 to 1,653 s each on 32 vCPUs (AMD EPYC, AMD EPYC 9755).", "relaxations with a learned potential, and not DFT (301 atoms): 11 s on one shared H100.", "single point with HSE06 (300 atoms): 459 s on one H200.", "run in the DFT code that needed a larger machine (301 atoms): 13,204 s on 60 vCPUs (Intel Xeon).", "single point with HSE06 (301 atoms): 292 s on one H100.", "single point with LAK, 2 runs (300 to 301 atoms): 577 to 2,157 s each on 32 vCPUs (AMD EPYC, AMD EPYC 9755).", "single point with PBEsol, 2 runs (300 to 301 atoms): 418 to 1,408 s each on 32 vCPUs (AMD EPYC, AMD EPYC 9755)."]}